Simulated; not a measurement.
{"subject": "a clean grain boundary", "material": "Ti (hcp)", "boundary": "(22-41)[1-100] symmetric tilt boundary", "method": "Plane-wave PAW DFT in our DFT code, at 0 K, without vibrations or spin–orbit coupling. The cell is a periodic bicrystal of 72 atoms, with two equivalent boundaries about 13 Å apart. r²SCAN relaxed its atoms (to 0.01 eV/Å, from a shaken start in place of the program's test for saddles) and its third vector, with the other two held at r²SCAN's bulk lattice. The boundary's energy is the bicrystal's excess over the perfect crystal, on the same k-points in the plane. The work of separation is the energy to part one boundary into two faces in the same repeat, so it has no plastic work and no larger reconstruction. The faces are as the cut leaves them, and may keep part of the boundary. r²SCAN relaxed the faces on a coarser mesh, and their energy is on the bicrystal's. The values in PBEsol and RPBE are single points on r²SCAN's structures, scaled evenly to each method's own bulk volume. The bicrystal's mesh has 78 k-points, a Gaussian smearing of 0.15 eV is extrapolated to none, and the smooth cutoff's middle is 450 eV in r²SCAN, 450 eV in PBEsol and 450 eV in RPBE. The search for lower electronic states was on for these energies.", "search": "Potentials only proposed the structures. 9,699 trials, many with annealing, varied the grains' slide and the boundary's number of atoms, in repeats of up to 2 coincidence cells. Most ran on the learned potential NEP89, and the learned potential PET-MAD ranked the best. The first two searches, which were independent, did not end on the same energy. r²SCAN relaxed 4 candidates, and this is the lowest that ended soundly, or the simplest within 0.003 J/m² plus 0.7% of it. The cut is the weakest that the potential found among 64 flat and wavy ones.", "lab_check": "This sort missed its lab check, of clean boundaries in metals. The median of three of our higher-energy boundaries stood for a polycrystal. The energies were measured hot, and ours are at 0 K. Works of separation are unchecked.", "our_tests": "These are of samples from all our crystals. Of 62 boundaries searched again, about three times as long and from other seeds, 4 fell by 3 to 5% in energy and no other by over 1%. In 30, grains 1.7 times as thick changed the energy by 1.3% on average (at most 6.5%), and the excess volume by 0.03 Å (10% of its mean). Relaxing 13 again, with no symmetry and the program's own tolerances and test for saddles, left 12 within 0.5%, while one grain of the other transformed. On six, VASP's r²SCAN was within 3% of our DFT code's in the work of separation, and in the energy within 4%, or 0.003 J/m² for a twin of 0.02.", "doubts": ["In our r²SCAN single points the ω phase lies about 15 meV an atom below hcp, so an ω-like core would be favoured.", "Some of these results are doubtful; see the notes after them."], "geometry": {"relation": "The upper grain is the lower one turned by 180° about the boundary's normal.", "disorientation_deg": 18, "lower_grain's_directions": {"x": "[1-100]", "y": "[1 1 -2 -12]"}, "r²SCAN_lattice_constants_A": [2.936, 2.936, 4.638], "in_series": ["symmetric tilt about [1-100], at 162° (the tilt angle, which is 0° on (0001))", "twins by 180° about the boundary's normal"]}, "boundary_energy_J_m2": {"r²SCAN": 0.636, "PBEsol": 0.586, "RPBE": 0.586}, "work_of_separation_J_m2": {"r²SCAN": 3.47, "PBEsol": 3.79, "RPBE": 3.07}, "agreement": "The methods agree on the sign of the boundary's energy, and span 8% of r²SCAN's value. The methods agree on the sign of the work of separation, and span 21% of r²SCAN's value.", "r²SCAN_plain_faces": {"about": "r²SCAN relaxed the perfect crystal's slab, 14 Å thick or more and in its smallest repeat, at the flat cut on this plane that the potential found weakest. Where the grains' planes differ, it's the mean of their two slabs. The work to those faces is the work of that cleaving less the boundary's energy.", "work_of_cleaving_the_perfect_crystal_J_m2": 4.07, "work_of_separation_to_those_faces_J_m2": 3.44}, "r²SCAN_form": {"about": "A bond joins atoms within 3.52 Å. An atom is disturbed if its nearest shells, of twelve or more atoms, lie, as a root mean square, over a tenth of the shortest bond from their places in either grain. A hole's radius is the distance from its middle to the nearest nucleus. Counts are for one boundary.", "excess_volume_A3_per_A2": 0.09, "repeat_in_coincidence_cells": 1, "repeat's_area_A2": 47.8, "the_boundary's_plane_is": "a glide plane", "disturbed_atoms_per_nm2": 27.2, "net_bonds_missing_per_nm2": 2.1, "bonds_cut_in_separation_per_nm2": 50.3, "shortest_distances_A": {"bicrystal": {"Ti–Ti": 2.65}, "bulk": {"Ti–Ti": 2.87}}, "roomiest_hole's_radius_A": {"bicrystal": 2.07, "bulk": 2.05}}, "r²SCAN_sites": {"about": "The 12 most disturbed of the boundary's unlike sites, and then the bulk's.", "columns": ["element", "height_over_the_boundary_A", "in_each_repeat", "bonds", "shortest_bond_A", "mean_bond_A", "voronoi_volume_A3", "moment_muB"], "rows": [["Ti", 0.69, 2, 11, 2.66, 2.84, 16.4, 0.12], ["Ti", 0.85, 2, 13, 2.7, 3.08, 19.5, -0.38], ["Ti", 1.96, 2, 11, 2.68, 2.85, 16.9, -0.41], ["Ti", 0.75, 2, 12, 2.79, 2.95, 18.0, 0.14], ["Ti", 0.73, 2, 12, 2.72, 2.88, 16.8, 0.05], ["Ti", 2.53, 2, 12, 2.75, 2.99, 18.5, -0.18], ["Ti", 3.29, 2, 12, 2.66, 2.9, 17.0, 0.33], ["Ti", 2.3, 2, 12, 2.77, 2.93, 17.8, -0.06], ["Ti", 2.15, 2, 12, 2.74, 2.89, 16.9, -0.17], ["Ti", 4.08, 2, 12, 2.75, 2.94, 17.7, 0.2], ["Ti", 4.7, 2, 12, 2.75, 2.9, 17.1, -0.13], ["Ti", 5.54, 2, 12, 2.75, 2.91, 17.4, -0.1], ["Ti", "bulk", null, 12, 2.87, 2.9, 17.3, 0.0]]}, "r²SCAN_other_forms": [{"repeat_in_coincidence_cells": 1, "boundary_energy_J_m2": 0.652, "excess_volume_A3_per_A2": 0.07}, {"repeat_in_coincidence_cells": 1, "boundary_energy_J_m2": 0.661, "excess_volume_A3_per_A2": 0.11}], "r²SCAN_structure": {"about": "The relaxed bicrystal, in Cartesian Å. One boundary lies at z = 13.23, and the other at about 0.", "cell": [[5.085, 0.0, 0.0], [-2.542, 9.392, 0.0], [0.0, 0.0, 26.284]], "atoms": ["Ti -1.91 7.22 0.78", "Ti 1.59 5.01 0.82", "Ti 3.36 2.63 0.83", "Ti 1.44 0.40 0.93", "Ti 0.65 7.47 2.05", "Ti -0.90 5.12 2.23", "Ti 0.87 2.80 2.39", "Ti 4.09 0.61 2.62", "Ti -1.79 7.73 3.38", "Ti 1.66 5.40 3.64", "Ti 3.38 3.07 3.90", "Ti 1.64 0.81 4.16", "Ti 0.81 7.95 4.79", "Ti -0.87 5.64 5.07", "Ti 0.84 3.32 5.34", "Ti 4.23 1.03 5.63", "Ti -1.70 8.16 6.24", "Ti 1.69 5.87 6.52", "Ti 3.40 3.56 6.80", "Ti 1.71 1.26 7.08", "Ti 0.86 8.39 7.69", "Ti -0.83 6.11 7.97", "Ti 0.87 3.78 8.25", "Ti 4.28 1.48 8.52", "Ti -1.63 8.61 9.16", "Ti 1.70 6.37 9.42", "Ti 3.42 4.03 9.68", "Ti 1.80 1.70 9.92", "Ti 1.01 8.81 10.72", "Ti -0.86 6.63 10.94", "Ti 0.90 4.30 11.07", "Ti 4.45 1.96 11.24", "Ti -1.43 9.02 12.41", "Ti 1.73 6.77 12.49", "Ti 3.51 4.39 12.50", "Ti 1.90 2.20 12.53", "Ti 4.45 2.18 13.92", "Ti 0.95 4.38 13.96", "Ti -0.82 6.76 13.98", "Ti 1.11 8.99 14.08", "Ti 1.90 1.93 15.19", "Ti 3.44 4.27 15.38", "Ti 1.68 6.60 15.53", "Ti -1.55 8.78 15.76", "Ti 4.33 1.67 16.52", "Ti 0.88 3.99 16.78", "Ti -0.84 6.33 17.04", "Ti 0.90 8.58 17.31", "Ti 1.73 1.44 17.94", "Ti 3.41 3.75 18.21", "Ti 1.71 6.07 18.48", "Ti -1.69 8.36 18.77", "Ti 4.24 1.23 19.38", "Ti 0.86 3.52 19.66", "Ti -0.86 5.83 19.94", "Ti 0.84 8.13 20.22", "Ti 1.68 1.00 20.83", "Ti 3.38 3.29 21.12", "Ti 1.67 5.61 21.39", "Ti -1.73 7.92 21.66", "Ti 4.17 0.79 22.30", "Ti 0.84 3.03 22.56", "Ti -0.88 5.36 22.82", "Ti 0.74 7.70 23.07", "Ti 1.53 0.58 23.87", "Ti 3.41 2.76 24.09", "Ti 1.64 5.09 24.21", "Ti -1.90 7.43 24.38", "Ti 3.97 0.38 25.55", "Ti 0.81 2.62 25.63", "Ti -0.97 5.00 25.64", "Ti 0.64 7.19 25.67"]}, "notes_on_the_results": {"doubts": ["With all its atoms free, the cleaved cell's thin grains or its second boundary changed, and r²SCAN's work of separation was 2.80 J/m². So the half of it around that boundary was held, which can leave the work a few per cent high.", "On the final mesh the cleaved cell has a force of 0.2 eV/Å left, counting its held atoms.", "The grains are distorted even in their middles (an atom's neighbours lie up to 0.15 Å from their places), so the two boundaries interact. ", "Its other forms may differ from it only in their grains' thickness.", "In r²SCAN the bicrystal is spin-polarised.", "In r²SCAN, PBEsol and RPBE the cleaved cell is spin-polarised."]}, "run_times": ["search for the boundary's low forms, on the learned potential NEP89 (in LAMMPS) and the learned potential PET-MAD, 4 runs: 703 to 976 s each on 16 vCPUs (AMD EPYC, Intel Xeon).", "r²SCAN relaxation of the bulk, in our DFT code (2 atoms): 21 s on 16 vCPUs (AMD EPYC).", "r²SCAN relaxation of one form of the boundary, with single points of it and of the perfect crystal, in our DFT code, 4 runs (68 to 74 atoms): 513 to 688 s each on 16 vCPUs (AMD EPYC, Intel Xeon).", "r²SCAN single points of the bicrystal and the perfect crystal, in our DFT code (72 atoms): 10,324 s on 16 vCPUs (Intel Xeon 6975P-C).", "search for the weakest cut, on the learned potential PET-MAD, 2 runs (72 atoms): 88 to 98 s each on 16 vCPUs (AMD EPYC).", "r²SCAN relaxation and single point of the cleaved cell, in our DFT code (72 atoms): 5,276 s on 16 vCPUs (AMD EPYC).", "r²SCAN relaxation and single point of the cleaved cell, in our DFT code, 2 runs (40 to 72 atoms): 89 to 267 s each on one H100.", "PBEsol relaxation of the bulk, in our DFT code (2 atoms): 16 s on 16 vCPUs (AMD EPYC).", "PBEsol single points of the bicrystal and the perfect crystal, in our DFT code (72 atoms): 41 s on one H100.", "PBEsol single point of the cleaved cell, in our DFT code (72 atoms): 46 s on one H100.", "RPBE relaxation of the bulk, in our DFT code (2 atoms): 20 s on 16 vCPUs (AMD EPYC).", "RPBE single points of the bicrystal and the perfect crystal, in our DFT code (72 atoms): 38 s on one H100.", "RPBE single point of the cleaved cell, in our DFT code (72 atoms): 47 s on one H100.", "r²SCAN single points of the bicrystal and the perfect crystal, in our DFT code, 2 runs (68 to 74 atoms): 85 to 107 s each on one H100.", "search for the perfect crystal's weakest flat cut, on the learned potential PET-MAD (40 atoms): 26 s on 8 vCPUs (AMD EPYC)."]}